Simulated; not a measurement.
{"film": "TiN", "face": "TiN(100)", "precursor": "TiBr4", "co_reactants": ["NH3", "H2"], "about": "A calculated cycle of thermal atomic layer deposition (ALD), in growth on one face of the film itself, so it says nothing of nucleation on another material. Its values are calculated, and use a measurement only where they say so. The precursor and the process may never have been tried, and volatility wasn't calculated. * marks an adsorbed species, (g) a gas and (s) a solid. Formulas show which atoms are joined, and no multiple bonds.", "caveat": "In rev-vdW-DF2's tests of this slab with Cl, CO and an adatom, a finer k-mesh than the energies' moved an energy of adsorption by up to 0.03 eV (1.4%), a wider cell (where the site was the same) by 0.010 eV (0.5%), and more held layers by 0.12 eV (6.2%), where the percentages are of those energies' mean size. Its low work function can bring the program's warning of density in the vacuum, but 7.5 Å more vacuum moved the energies of NH₃, NH₂ and Br by under 0.001 eV (0.1% of their binding). Vibrations are taken on a rigid slab, so by the reduced mass the stretch of a bond to one of its N, other than H's, can be a quarter or more too low.", "series": ["Thermal ALD on TiN(100) with NH3 and then H2, in which the metal's precursor changes", "Thermal ALD on TiN(100) from TiBr4, in which the co-reactant changes", "Thermal ALD from TiBr4 and NH3 and then H2, in which the film or its face changes"], "conditions": "TiBr4 at 10 Pa for 2 s, then NH3 at 100 Pa for 10 s, then H2 at 100 Pa for 10 s, each followed by 5 s in vacuum.", "method": {"slab": "The slab was cut from the crystal at rev-vdW-DF2's lattice (a = 4.230 Å), and is 6.4 Å thick, with its lowest 50% of atoms held and N and Ti outermost. In rev-vdW-DF2 it had the lowest surface energy of 6 endings with the film's own formula, of 6 low-index faces that aren't polar, each in its smallest cell.", "dft": "Plane-wave PAW DFT in our DFT code. Each adsorbed fragment and each step was calculated alone on a slab about 11 to 14 Å wide. Learned potentials proposed poses and paths, and rev-vdW-DF2 gave the structures and the adsorbates' harmonic vibrations. r²SCAN+rVV10, optB88-vdW and RPBE are single points on those. optB88-vdW is close kin to rev-vdW-DF2, so their agreement shows little. RPBE has no dispersion, and can leave a molecule unbound on those structures, which acts as a false barrier to its landing, so its kinetics means little for bulky precursors.", "network": "The steps were listed by rule: the loss of each ligand, the scissions of small fragments, chosen transfers of H and of ligands, and the ways to volatile products. A step outside that list may be faster. A metal complex or silane that any of our cycles doses is taken only in the pose in which it lands, even where a step makes it on the face. Some have a form that is lower by 0.2 to about 2 eV, so such a step can be far too slow. On a nitride the metal can also take one NH3, or a fragment of it, which may have fewer H as ligands leave. It keeps that while its other ligands leave in one assumed order. The metal and its N then join a nitride as at a kink, bare or with one adsorbed O, or in the further run with one halogen, and nitrides can grow in every run. No N bridges two adsorbed metal atoms, and the slab's own N can be bonded to, but leaves only by way of the solid. An amine or a hydrazine gives the metal N only by breaking on the face. For crowding, species with only N, H and the metal count as a co-reactant's, whichever reactant brought their N.", "rates": "Harmonic transition-state theory, on the adsorbates' own modes less a saddle's lowest, with those under 50 cm⁻¹ raised to that, and ideal gases with their full entropy. There's no tunnelling, and equivalent paths count once. Diffusion and a molecule's landing in its adsorbed state are assumed to have no barrier. An atom joins or leaves a solid, with no barrier, as a bare adatom. On a flat face a lone one usually lies well above the solid, so the last ligand may leave more easily at a real step or island. A metal atom can also do so with one of the face's O, as at a kink, and in a further run with one halogen. Either can give etching, which may or may not be real. Where DFT's layers of a compound film's own elements, or of Al or Zn, gather into islands, atoms also pass straight between those and the solids, which can speed etching as well as growth, though a step's values are a lone adatom's. Other atoms first have to leave theirs.", "simulation": "Our own mean-field rate equations, with 15 sites a nm² and nothing fitted to measurements, ran from the clean face for up to 100 cycles. Residues can go on building up for thousands, so even a growth that isn't marked as still changing may later fall, or stop. By-products never return, one with a metal, Si or B but no C or H leaves no faster than its vapour pressure in that functional allows (where it isn't also a reactant, and the calculated solids and 100 Pa of O2 can make it up; RPBE's is often many powers of ten above the others', and can give false etching), and the face keeps its structure. In a cycle, residues stay on top and block the face, and a solid that their chemical potentials favour is only noted. The precursor was also run by itself, on the steps that all its cycles on this face share, and once more with its metal's carbides, nitrides, oxides and phosphides free to grow and one atomic layer of the film within reach. Any carbon of its own can also become graphite, with no barrier, in a third such run, and in no other. In those three its own O, and its N except on a nitride, are crowded as its other fragments are. No other solid has a surface of its own, so the model can miss the growth of an oxide that ends a real window. The cycles ended sooner only where they repeated exactly, or were very slow to integrate. Any others are marked as still changing if their deposit varied by over 5% plus 0.005 atoms a nm² in the last 30, unless they swing. A swing's mean can depend on the time steps. The metal and each calculated compound of the film's two elements can grow, with no barrier to nucleation or to mixing, though a bare metal atom reaches a compound only through its pure solid, and one atomic layer of the earlier film can react in each cycle, or in the whole of a reactant's run by itself. Many windows rest on that depth. Bare foreign adatoms that are under 1e-20 a site name no solid, unless the face also holds islands of them, or bare carbon chains.", "crowding": "A fragment's binding weakens as in DFT's layers of it, or of one with the same two or more atoms other than H, and steeply beyond the densest, which a small cell can make too sharp for a large ligand. Any other, and NH3, is raised by the layer's spreading pressure times its van der Waals footprint, and if it's volatile by at most its binding. Any attraction in DFT's layers is left out, unless single atoms gather into islands. A gas with a calculated vapour pressure counts as volatile above 1e-4 Pa, a sharp switch that can itself start or stop the growth. Only this cycle's own layers lend their curves, so another cycle on this face may crowd the same fragment differently. A molecule that may lie on top of the layer takes almost no room, so one that evaporates slowly can pile up past a layer. A metal complex's saddle is raised as its reactants are, and any other by the mean of its two sides. There are no hydrogen bonds between unlike species, so NH3 and H2O are hindered too much. In 5678 of our rev-vdW-DF2 calculations of a fragment or a saddle in a layer of another, made after this rule was chosen, the mean rise was 0.52 eV, and 0.80 eV by this rule, whose mean error was 0.50 eV (77% of the rises' mean size). 40% of those layers were of O, CO, Cl or F, and 75% on pure metals. A full layer can jam, since a step's products need their whole size in it, which can give a false lack of growth. Growth can be very sensitive to those sizes: making one residue 7% smaller cut one cycle's a hundredfold, and giving fragments that differ only in H their own sizes, in place of one, moved some onsets by over 200 K, in several functionals alike. The model also assumes that H crowds only H, that bare metal atoms crowd only each other, that a co-reactant's own O, N, halogen, Si, B, Al or Zn species crowd only each other (but for O beside a halide or oxide precursor), and that all the rest crowd each other. In DFT's layers those groups do crowd each other. The assumption stands in for a real layer's defects and for reactions on top of it, so the groups' amounts can add up to more than a real face holds. One further run has a single group."}, "checks_against_measurements": ["This model missed our pass mark against published processes (70% of each outcome right, and temperatures within 50 K, better than guessing their median and 75% in order). So did an earlier version, whose cases guided its changes. It ran at its own doses, on flat faces, and is fitted to no case, but wasn't built blind to any. Growth counted, self-limited or not, at any temperature that the paper tried, unless one foreign solid stayed favoured. The figures are rev-vdW-DF2's. Its new cases are too few for a pass. Of 6 processes that grew the metal, it grew it in 3, but all of those are just old cases with one more dose. In 6 that grew an oxide or a nitride, it grew no metal, but nothing else either. For 7 precursors, its temperatures of decomposition were a mean 219 K from the published ones (42% of the absolute temperature; +162 K with its sign), or 120 K (23%; +40 K) if their carbon can become graphite, against 85 K for guessing their median. Many of the published ones are only upper bounds, and one is disputed. On the old cases, which are no test of the changes, it grew the metal in 19 of the 24 that did (RPBE in 4, and rev-vdW-DF2 in 2 if every adsorbate crowds every other), and wrongly in 3 of the 11 that didn't. It was off by 78 K (16%; +58 K) in 18 lowest reported temperatures of growth, against 47 K for guessing, and by 267 K (50%; +255 K) in 8 of decomposition, or 126 K (24%; +37 K) with graphite, against 86 K. Temperatures outside 50 to 650 °C count as those ends, and without graphite 9 of the 15 precursors didn't decompose below 650 °C. Most of the processes that grew the metal burn the ligands of Ru, Rh or Ir, and none confirms the model's growth from a chloride, or of a silicide or an aluminide.", "The model also missed our pass mark on published processes for Co, Cu, Ni, Pt, W and four nitrides, with no silicide or aluminide among them. They were listed beforehand, but the model was then changed after runs on closely related cycles, and a few weren't calculated. In rev-vdW-DF2 it grew the metal in 13 of 15 that did (7 if every adsorbate crowds every other, and 4 in RPBE), though two of those were only a Cu precursor's own decomposition. The count stayed at 13 until more of nitrogen's steps were added, which made it 14, but that came after these results had been seen, so the gain is no test. It grew the metal in just 2 of 12 more that had been set aside as poorer tests. It grew a conducting nitride in 2 of 10 that did, and only from 450 °C. Of 28 that gave an oxide, another nitride or nothing, it wrongly grew the conductor in 11 (4 with that crowding), and nothing in 14. With O₂ or O₃ as the only co-reactant, all 12 processes of Co, Cu, Ni and W really gave oxides, but it gave the metal in 7. It was off by a mean 122 K (23% of the absolute temperature; +89 K with its sign) in 11 lowest reported temperatures of growth, most of all on the nitrides, against 79 K for guessing their median. In 11 temperatures of decomposition, many only bounds and none on Cu or Ni, it was off by 264 K (51%; +264 K), or 135 K (26%; +84 K) with graphite, against 66 K. Those figures count as 650 °C the 2 that didn't grow below that, and the 7 that didn't decompose (1 with graphite).", "Against the tabulated enthalpies of 26 whole reactions of 12 precursors (halides, carbonyls and RuO₄), for each molecule of precursor, the mean absolute error was 1.57 eV (47% of the mean size) in rev-vdW-DF2, 1.59 (47%) in r²SCAN+rVV10, 1.94 (57%) in optB88-vdW and 1.76 (52%) in RPBE. Every one was too far uphill in every method, so the methods' spread doesn't show this error. VASP repeated three of them in all but RPBE, and was a further 0.05 to 0.36 eV uphill (2% to 13% of the error). In rev-vdW-DF2, 93 differences between them of over 0.3 eV (5.1 on average) were 15% off, and 95% had the right sign. So rev-vdW-DF2 missed our pass mark (0.5 eV and 15%). For 3 that burn two precursors' ligands, the mean absolute error was 5.53 eV (8.9% of the mean size) in rev-vdW-DF2, 4.46 (7.1%) in r²SCAN+rVV10, 5.67 (9.1%) in optB88-vdW and 4.88 (7.8%) in RPBE. So rev-vdW-DF2 missed our pass mark (the same).", "Against 15 barriers of small molecules on Ru, Rh, Ir and NiAl, derived from measurements (three are those of functionals that match molecular beams, one of them RPBE), the mean absolute error was 0.41 eV (46% of the mean size) in rev-vdW-DF2, 0.50 (55%) in r²SCAN+rVV10, 0.35 (39%) in optB88-vdW and 0.16 (18%) in RPBE. On average rev-vdW-DF2 put the 7 from the gas 0.56 eV (77%) too low, the 5 splittings on the surface 0.29 eV (31%) too low and the 3 recombinations 0.28 eV (22%) too high. In rev-vdW-DF2, 29 differences between them of over 0.2 eV (0.87 on average) were 58% off, and 86% had the right sign. So rev-vdW-DF2 missed our pass mark (0.2 eV and 25%, with differences under 50% off and 85% right in sign). RPBE met it. Trends between faces are barely tested. No measured case had a halogen, a precursor or a large ligand, or was on Mo or a silicide.", "Against 9 binding energies of H, O and small molecules on Ru, Rh and Ir, derived from measurements, the mean absolute error was 0.33 eV (29% of the mean size) in rev-vdW-DF2, 0.49 (43%) in r²SCAN+rVV10, 0.33 (29%) in optB88-vdW and 0.29 (25%) in RPBE. In rev-vdW-DF2, all of them were too strong. RPBE's error is mostly that of NH₃ and two alkanes, which it binds too weakly or not at all. In rev-vdW-DF2, 7 differences between them of over 0.2 eV (0.61 on average) were 25% off, and 100% had the right sign. So rev-vdW-DF2 missed our pass mark (0.2 eV and 25%, with differences under 50% off and 85% right in sign). Trends between faces are barely tested. No measured case had a halogen, a precursor or a large ligand, or was on Mo or a compound."], "this_network": {"fragments": 51, "steps": {"with a saddle": 92, "with no saddle on their lowest proposed path": 3, "with an estimated top": 14, "dropped, since a fragment of theirs falls apart by itself": 2, "left out for want of a value": 2}, "layers": 7, "left_out": ["Ti(NH2)Br4* + H* → Ti(NH2)Br3* + HBr*", "Ti(NH)Br4* + H* → Ti(NH)Br3* + HBr*"]}, "how_steps_are_given": "Each functional's list is the reaction energy and the barrier (electronic, in eV), and log10 of the rate constant per second at 200, 300 and 400 °C. All are for the bare face, and count from reactants that lie apart, so crowding changes them. A rate is the constant times each reactant's coverage, and a landing's is for one site at its dose's pressure. The bonds and the prefactor are rev-vdW-DF2's, and the prefactor goes with the electronic barrier at 300 °C. The lists of fastest steps rank only scissions, chosen transfers and desorption, and not additions or most other reverse steps, which may be faster.", "cycle": {"simulation": "rev-vdW-DF2's at 450 °C", "outcome": "self-limited growth", "its last cycle's balance for each Ti atom, to two figures, without traces but with side reactions, which an endless supply of gas can make huge": "2.6 TiBr4(g) + 0.97 H2(g) + 1.2 NH3(g) → TiN(s) + 1.6 TiBr3(g) + 0.081 N2(g) + 5.6 HBr(g)", "route": "One closed route along that cycle's net flows, for one unit of TiN. Others run beside it, so its net reaction needn't be the balance.", "net": {"reaction": "TiBr4(g) + 1/2 H2(g) + NH3(g) → TiN(s) + 4 HBr(g)", "electronic energy, and free energy at 200, 300 and 400 °C with each gas at 1 bar, in eV": {"rev-vdW-DF2": [1.91, 0.74, 0.57, 0.39], "r²SCAN+rVV10": [2.09, 0.92, 0.75, 0.58], "optB88-vdW": [2.07, 0.9, 0.72, 0.55], "RPBE": [2.53, 1.36, 1.18, 1.01]}, "agreement": "The functionals agree on the sign at 300 °C, where they differ by up to 0.61 eV, or 76% of its mean size."}, "doses": [{"dose": "TiBr4", "sum": "TiBr4(g) → TiBr4*", "steps": [{"step": "TiBr4(g) → TiBr4*", "rev-vdW-DF2": [-3.78, 0.0, 3.6, 3.6, 3.5], "r²SCAN+rVV10": [-4.34, 0.0, 3.6, 3.6, 3.5], "optB88-vdW": [-3.94, 0.0, 3.6, 3.6, 3.5], "RPBE": [-1.94, 0.0, 3.6, 3.6, 3.5]}]}, {"dose": "NH3", "sum": "TiBr4* + NH3(g) → TiNBr2* + 1/2 H2(g) + 2 HBr(g)", "steps": [{"step": "TiBr4* → TiBr3* + Br*", "rev-vdW-DF2": [0.78, 0.98, 2.6, 4.5, 5.7], "r²SCAN+rVV10": [0.65, 1.04, 2.0, 3.9, 5.3], "optB88-vdW": [0.74, 0.96, 2.9, 4.7, 5.9], "RPBE": [0.48, 0.89, 3.6, 5.3, 6.4], "bonds_at_the_saddle": "Ti–Br 4.06 Å", "log10_prefactor": 13.1}, {"step": "NH3(g) → NH3*", "rev-vdW-DF2": [-0.86, 0.0, 5.3, 5.2, 5.2], "r²SCAN+rVV10": [-0.93, 0.0, 5.3, 5.2, 5.2], "optB88-vdW": [-0.89, 0.0, 5.3, 5.2, 5.2], "RPBE": [-0.37, 0.0, 5.3, 5.2, 5.2]}, {"step": "NH3* → NH2* + H*", "rev-vdW-DF2": [0.78, 1.06, 2.4, 4.1, 5.2], "r²SCAN+rVV10": [0.55, 1.03, 2.7, 4.3, 5.4], "optB88-vdW": [0.64, 1.08, 2.1, 3.8, 5.0], "RPBE": [0.67, 1.1, 1.9, 3.7, 4.9], "bonds_at_the_saddle": "N–H 1.51 Å", "log10_prefactor": 13.3}, {"step": "TiBr3* + NH2* → Ti(NH2)Br3*", "rev-vdW-DF2": [-1.62, 0.11, 10.8, 11.0, 11.1], "r²SCAN+rVV10": [-1.57, 0.16, 10.2, 10.5, 10.8], "optB88-vdW": [-1.58, 0.12, 10.7, 10.9, 11.1], "RPBE": [-1.33, 0.26, 9.2, 9.7, 10.0], "bonds_at_the_saddle": "Ti–N 4.18 Å", "log10_prefactor": 12.0}, {"step": "Ti(NH2)Br3* → Ti(NH)Br3* + H*", "rev-vdW-DF2": [0.82, 1.33, 0.2, 2.4, 4.0], "r²SCAN+rVV10": [0.67, 1.38, -0.3, 2.0, 3.7], "optB88-vdW": [0.71, 1.4, -0.5, 1.9, 3.5], "RPBE": [0.76, 1.42, -0.7, 1.7, 3.4], "bonds_at_the_saddle": "N–H 1.40 Å", "log10_prefactor": 14.1}, {"step": "Ti(NH)Br3* → Ti(NH)Br2* + Br*", "rev-vdW-DF2": [0.48, 0.65, 6.0, 7.2, 8.0], "r²SCAN+rVV10": [0.49, 0.7, 5.4, 6.7, 7.6], "optB88-vdW": [0.46, 0.63, 6.1, 7.3, 8.1], "RPBE": [0.19, 0.57, 6.8, 7.9, 8.6], "bonds_at_the_saddle": "Ti–Br 3.96 Å", "log10_prefactor": 12.9}, {"step": "Ti(NH)Br2* → TiNBr2* + H*", "rev-vdW-DF2": [0.74, 1.22, 0.4, 2.5, 4.0], "r²SCAN+rVV10": [0.57, 1.24, 0.2, 2.3, 3.8], "optB88-vdW": [0.64, 1.29, -0.3, 1.9, 3.5], "RPBE": [0.69, 1.31, -0.6, 1.7, 3.3], "bonds_at_the_saddle": "N–H 1.36 Å", "log10_prefactor": 13.2}, {"step": "Br* + H* → HBr(g)", "times": "2", "note": "No minimum was found for HBr*, whose pieces stand for it.", "rev-vdW-DF2": [1.55, 1.55, -1.3, 1.5, 3.5], "r²SCAN+rVV10": [1.98, 1.98, -5.8, -2.2, 0.3], "optB88-vdW": [1.74, 1.74, -3.3, -0.1, 2.1], "RPBE": [1.2, 1.2, 2.5, 4.6, 6.1], "log10_prefactor": 15.2}, {"step": "2 H* → H2*", "times": "1/2", "rev-vdW-DF2": [-0.61, 0.27, 9.3, 9.9, 10.3], "r²SCAN+rVV10": [-0.36, 0.49, 7.0, 8.0, 8.7], "optB88-vdW": [-0.51, 0.43, 7.6, 8.5, 9.1], "RPBE": [-0.54, 0.39, 8.1, 8.9, 9.4], "bonds_at_the_saddle": "H–H 1.19 Å", "log10_prefactor": 12.3}, {"step": "H2* → H2(g)", "times": "1/2", "rev-vdW-DF2": [0.12, 0.12, 13.0, 13.1, 13.1], "r²SCAN+rVV10": [0.17, 0.17, 12.6, 12.7, 12.8], "optB88-vdW": [0.13, 0.13, 13.0, 13.1, 13.1], "RPBE": [-0.07, 0.0, 13.0, 13.1, 13.1], "log10_prefactor": 14.1}]}, {"dose": "H2", "sum": "TiNBr2* + H2(g) → TiN(s) + 2 HBr(g)", "steps": [{"step": "TiNBr2* → TiNBr* + Br*", "rev-vdW-DF2": [1.13, 1.33, -1.4, 1.1, 2.8], "r²SCAN+rVV10": [0.99, 1.33, -1.4, 1.1, 2.8], "optB88-vdW": [1.08, 1.31, -1.2, 1.3, 3.0], "RPBE": [0.94, 1.29, -1.0, 1.4, 3.1], "bonds_at_the_saddle": "Ti–Br 4.27 Å", "log10_prefactor": 12.8}, {"step": "TiNBr* → TiN* + Br*", "rev-vdW-DF2": [1.02, 1.04, 1.2, 3.2, 4.5], "r²SCAN+rVV10": [1.19, 1.23, -0.8, 1.5, 3.1], "optB88-vdW": [1.01, 1.03, 1.3, 3.2, 4.6], "RPBE": [1.04, 1.11, 0.5, 2.5, 4.0], "bonds_at_the_saddle": "Ti–Br 4.10 Å", "log10_prefactor": 12.3}, {"step": "H2(g) → H2*", "rev-vdW-DF2": [-0.12, 0.0, 5.6, 5.6, 5.6], "r²SCAN+rVV10": [-0.17, 0.0, 5.8, 5.7, 5.7], "optB88-vdW": [-0.13, 0.0, 5.7, 5.7, 5.7], "RPBE": [0.07, 0.07, 3.5, 3.9, 4.2]}, {"step": "H2* → 2 H*", "rev-vdW-DF2": [0.61, 0.89, 2.6, 4.2, 5.2], "r²SCAN+rVV10": [0.36, 0.85, 3.1, 4.5, 5.5], "optB88-vdW": [0.51, 0.94, 2.0, 3.7, 4.8], "RPBE": [0.54, 0.94, 2.1, 3.7, 4.8], "bonds_at_the_saddle": "H–H 1.19 Å", "log10_prefactor": 11.9}, {"step": "TiN* → TiN(s), as at a kink, with no saddle by assumption", "reaction_energy_eV": {"rev-vdW-DF2": -4.02, "r²SCAN+rVV10": -4.18, "optB88-vdW": -3.94, "RPBE": -3.71}}, {"step": "Br* + H* → HBr(g)", "times": "2", "values": "as above"}]}]}, "competing_reactions": {"fastest_steps_of_each_reactant_and_ligand": {"TiBr4*": [{"step": "TiBr4* → TiBr3* + Br*", "values": "as above"}, {"step": "TiBr4* + H* → TiBr3* + Br* + H*", "note": "Its top isn't a converged saddle, but is held where a learned potential's was. No minimum was found for HBr*, whose pieces stand for it.", "rev-vdW-DF2": [0.78, 1.9, -6.4, -2.9, -0.4], "r²SCAN+rVV10": [0.65, 2.09, -8.5, -4.6, -1.8], "optB88-vdW": [0.74, 2.0, -7.5, -3.7, -1.1], "RPBE": [0.48, 1.84, -5.8, -2.4, 0.1], "log10_prefactor": 13.8}, {"step": "TiBr4* → TiBr4(g)", "rev-vdW-DF2": [3.78, 3.78, -21.5, -14.6, -9.8], "r²SCAN+rVV10": [4.34, 4.34, -27.4, -19.5, -14.0], "optB88-vdW": [3.94, 3.94, -23.1, -16.0, -11.0], "RPBE": [1.94, 1.94, -1.8, 1.6, 4.0], "log10_prefactor": 18.7}], "NH3*": [{"step": "NH3* + NH* → 2 NH2*", "rev-vdW-DF2": [-0.42, 0.0, 13.0, 13.1, 13.1], "r²SCAN+rVV10": [-0.51, 0.0, 13.0, 13.1, 13.1], "optB88-vdW": [-0.43, 0.0, 13.0, 13.1, 13.1], "RPBE": [-0.42, 0.04, 12.9, 12.7, 12.5], "bonds_at_the_saddle": "N–H 1.29 Å, N–H 1.34 Å", "log10_prefactor": 13.1}, {"step": "NH3* + N* → NH2* + NH*", "rev-vdW-DF2": [-0.68, 0.15, 11.6, 11.6, 11.6], "r²SCAN+rVV10": [-0.97, 0.11, 12.0, 12.0, 11.9], "optB88-vdW": [-0.91, 0.16, 11.4, 11.5, 11.5], "RPBE": [-1.06, 0.24, 10.6, 10.8, 11.0], "bonds_at_the_saddle": "N–H 1.23 Å, N–H 1.40 Å", "log10_prefactor": 12.9}, {"step": "NH3* → NH3(g)", "rev-vdW-DF2": [0.86, 0.86, 7.0, 8.4, 9.3], "r²SCAN+rVV10": [0.93, 0.93, 6.2, 7.7, 8.8], "optB88-vdW": [0.89, 0.89, 6.7, 8.1, 9.1], "RPBE": [0.37, 0.37, 12.2, 12.7, 13.0], "log10_prefactor": 15.9}, {"step": "NH3* → NH2* + H*", "values": "as above"}], "H2*": [{"step": "H2* → H2(g)", "values": "as above"}, {"step": "H2* → 2 H*", "values": "as above"}, {"step": "H2* + Br* → Br* + 2 H*", "note": "No minimum was found for HBr*, whose pieces stand for it.", "rev-vdW-DF2": [0.61, 1.87, -7.0, -3.6, -1.3], "r²SCAN+rVV10": [0.36, 1.98, -8.2, -4.6, -2.1], "optB88-vdW": [0.51, 1.9, -7.3, -3.9, -1.5], "RPBE": [0.54, 1.88, -7.1, -3.7, -1.3], "bonds_at_the_saddle": "H–H 3.90 Å, H–Br 1.44 Å", "log10_prefactor": 12.8}]}, "the_precursor_alone": {"about": "One dose and purge of the precursor on the clean face at 400 °C, in rev-vdW-DF2's simulation.", "gases_given_off_less_taken_up_per_nm2": {"TiBr4(g)": -2.3, "TiBr3(g)": 0.064}, "left_on_each_nm2": {"TiBr4*": 2.2, "Br*": 0.064}, "one_of_its_routes": "TiBr4(g) → TiBr4*", "steps": [{"step": "TiBr4(g) → TiBr4*", "values": "as above"}]}, "by_thermodynamics": {"about": "Each reactant's most favourable overall reaction by itself or with the film, whatever its rate, among the calculated solids and this network's gases, by rev-vdW-DF2's free energy at 300 °C.", "TiBr4": "none", "NH3": {"reaction": "NH3(g) → 3/2 H2(g) + 1/2 N2(g)", "electronic energy, and free energy at 200, 300 and 400 °C with each gas at 1 bar, in eV": {"rev-vdW-DF2": [0.84, -0.01, -0.12, -0.24], "r²SCAN+rVV10": [0.99, 0.14, 0.03, -0.09], "optB88-vdW": [0.77, -0.08, -0.19, -0.31], "RPBE": [0.8, -0.05, -0.16, -0.28]}, "agreement": "The functionals disagree on the sign at 300 °C, where they differ by up to 0.22 eV, or 176% of its mean size."}, "H2": "none"}, "decomposition_in_the_gas": {"method": "Single points in Gaussian bases in our DFT code, on PBE0-D3(BJ) structures, for the single steps that a search with the learned potential OrbMol-v2 found likeliest. Saddles have transition-state theory's rates, and bonds that break without one a ceiling, from rejoining at every collision. The rates are for 10 Pa of the vapour in 100 Pa of N2, and are forward ones alone, so less is lost where the products rejoin. Surfaces, chains and routes of several steps aren't counted, and can be far faster. Against 5 measured rates of silanes' and aluminium alkyls' eliminations at high pressure, the rates were off by a mean factor of 18.1 in ωB97M-V, 19.8 in PBE0-D3(BJ) and 86.0 in r²SCAN-D4. As free-energy barriers, in ωB97M-V, 8 differences between them of over 0.2 eV (0.68 on average) were 29% off, and 100% had the right sign. So ωB97M-V missed our pass mark (tenfold, with differences under 50% off and 85% right in sign). No transition metal's rate was checked, nor the slowing at low pressure. These rates aren't in the simulation.", "TiBr4": {"fastest_at_400_°C": "TiBr4 → TiBr3 + Br", "doubts": ["Some of these results are doubtful; see the notes after them."], "log10 of a ceiling on the calculated channels' forward rate per second at 200, 300 and 400 °C": {"ωB97M-V": [-13.8, -9.1, -5.9], "PBE0-D3(BJ)": [-16.9, -11.6, -7.9], "r²SCAN-D4": [-20.5, -14.4, -10.3], "ωB97M(2)": [-18.9, -13.2, -9.3], "CCSD(T)": [-18.2, -12.6, -8.8]}, "notes_on_the_results": {"doubts": ["ωB97M-V's energy of TiBr4 → TiBr3 + Br is 44 kJ/mol below CCSD(T)'s 334 (both electronic), so the main value is unsure."]}}, "NH3": {"fastest_at_400_°C": "NH3 → NH2 + H", "log10 of a ceiling on the calculated channels' forward rate per second at 200, 300 and 400 °C": {"ωB97M-V": [-38.2, -29.6, -23.6], "PBE0-D3(BJ)": [-36.8, -28.6, -22.7], "r²SCAN-D4": [-36.3, -28.1, -22.3], "ωB97M(2)": [-38.4, -29.8, -23.8], "CCSD(T)": [-37.9, -29.4, -23.5]}}, "H2": {"fastest_at_400_°C": "H2 → 2 H", "log10 of a ceiling on the calculated channels' forward rate per second at 200, 300 and 400 °C": {"ωB97M-V": [-39.8, -31.6, -25.8], "PBE0-D3(BJ)": [-38.0, -30.1, -24.5], "r²SCAN-D4": [-39.4, -31.3, -25.6], "ωB97M(2)": [-39.8, -31.6, -25.8], "CCSD(T)": [-40.2, -31.9, -26.1]}}}}, "simulated_growth": {"about": "Simulated every 25 °C. Growth is the metal's atoms a nm² in the last cycle, and counts from 0.15. It's unlimited, as in chemical vapour deposition, if it's over 30 or if a dose of the precursor by itself still deposits over a quarter as much after 200 to 1,900 s of it, on the shared steps, which lack any traps or routes that this cycle's add. That deposit may then still be changing, by tenfold or more. What one reactant deposits otherwise is named at about that share, and etching is a net loss of the metal. Such rates assume an endless supply of gas. Self-limited growth needn't be saturated, since the cycle may clear the residues that stop a reactant by itself. A window is where growth is self-limited, the metal's share of the deposit is within 9 at.% of the film's, the precursor doesn't go on depositing with its residues, and no foreign solid is named. One is named only if it's favoured at the end of every dose (in unlimited growth, of the precursor's), among the elements and the incomplete set of compounds, nearly all binary, that were calculated. The face also has to hold over one atom a nm² of each of its foreign elements, even if only in whole ligands, so a solid may be favoured within a window too. Of several, the one that gains most for each of its atoms is named, though another may be more stable. All four functionals put every checked deposition from a halide, a carbonyl or RuO4 too far uphill, by about half of its enthalpy's mean size, so a lack of growth, or etching, may be false even where they agree.", "doubt": "On a nitride the model has only some of the states through which a real cycle may run, and the metal has to lose its halogens and organic ligands before it joins the film. That can decide the outcome, so a lack of growth may be false. Whether the film grows up to 400 °C in rev-vdW-DF2 is reversed if a metal atom can join or leave the film with one halogen, as at a kink.", "rev-vdW-DF2": {"outcomes": {"50 to 425 °C": "no growth of TiN", "450 to 575 °C": "self-limited growth", "600 to 650 °C": "no growth of TiN"}, "°C": [100, 150, 200, 250, 300, 350, 400], "Ti in a cycle": [0, 0, 0, 0, 0, 0, 0.013], "N in a cycle": [0, 0, 0, 0, 0, 0, 0.013], "Ti from the precursor alone": [0, 0, 0, 0, 0, 0, 0], "at_400_°C_where_the_cycles_give_no_growth": {"left_on_each_nm2": {"Ti(NH)Br3*": 1.1, "TiNBr3*": 0.67, "TiNBr2*": 0.47, "TiBr4*": 0.097}, "most_limiting_step": "TiNBr* → TiN* + Br*, in the dose and purge of H2. Its barrier on the bare face is 1.04 eV. Made ten times faster both ways, it raises the growth a few cycles later from 0.013 to 0.084, the most of 24 tried that pile up no residue. Over the last 20 of 200 more cycles the mean growth is 0.084 with that haste, and 0.013 without."}}, "r²SCAN+rVV10": {"outcomes": {"50 to 475 °C": "no growth of TiN", "500 to 550 °C": "self-limited growth", "575 to 650 °C": "no growth of TiN"}, "°C": [100, 150, 200, 250, 300, 350, 400], "Ti in a cycle": [0, 0, 0, 0, 0, 0, 0], "N in a cycle": [0, 0, 0, 0, 0, 0, 0], "Ti from the precursor alone": [0, 0, 0, 0, 0, 0, 0], "at_400_°C_where_the_cycles_give_no_growth": {"left_on_each_nm2": {"Ti(NH)Br3*": 1.1, "TiNBr3*": 0.96, "TiNBr2*": 0.16, "TiBr4*": 0.12}, "most_limiting_step": "TiNBr* → TiN* + Br*, in the dose and purge of H2. Its barrier on the bare face is 1.23 eV. Made ten times faster both ways, it raises the growth a few cycles later from 0.00057 to 0.0052, the most of 28 tried that pile up no residue. Over the last 20 of 200 more cycles the mean growth is 0.0052 with that haste, and 0.00057 without."}}, "optB88-vdW": {"outcomes": {"50 to 425 °C": "no growth of TiN", "450 to 575 °C": "self-limited growth", "600 to 650 °C": "no growth of TiN"}, "°C": [100, 150, 200, 250, 300, 350, 400], "Ti in a cycle": [0, 0, 0, 0, 0, 0, 0.0077], "N in a cycle": [0, 0, 0, 0, 0, 0, 0.0077], "Ti from the precursor alone": [0, 0, 0, 0, 0, 0, 0], "at_400_°C_where_the_cycles_give_no_growth": {"left_on_each_nm2": {"TiNBr3*": 1.4, "Ti(NH)Br3*": 0.56, "TiNBr2*": 0.31, "Br*": 0.13}, "most_limiting_step": "TiNBr* → TiN* + Br*, in the dose and purge of H2. Its barrier on the bare face is 1.03 eV. Made ten times faster both ways, it raises the growth a few cycles later from 0.0077 to 0.054, the most of 22 tried that pile up no residue. Over the last 20 of 200 more cycles the mean growth is 0.054 with that haste, and 0.0077 without."}}, "RPBE": {"outcomes": {"50 to 650 °C": "no growth of TiN"}, "°C": [100, 150, 200, 250, 300, 350, 400], "Ti in a cycle": [0, 0, 0, 0, 0, 0, 0], "N in a cycle": [0, 0, 0, 0, 0, 0, 0], "Ti from the precursor alone": [0, 0, 0, 0, 0, 0, 0], "at_400_°C_where_the_cycles_give_no_growth": {"left_on_each_nm2": {"Br*": 2.7}, "most_limiting_step": "NH2* → NH* + H*, in the dose and purge of NH3. Its barrier on the bare face is 1.68 eV. Made ten times faster both ways, it raises the growth a few cycles later from 1.4e-05 to 0.0035, the most of 2 tried that pile up no residue. Over the last 20 of 200 more cycles the mean growth is 0.00091 with that haste, and 4.3e-05 without."}}, "rev-vdW-DF2, if every adsorbate crowds every other": {"50 to 450 °C": "no growth of TiN", "475 to 575 °C": "self-limited growth", "600 to 650 °C": "no growth of TiN"}, "rev-vdW-DF2, if a metal atom can join or leave the film with one halogen, as at a kink": {"50 to 300 °C": "no growth of TiN", "325 to 575 °C": "self-limited growth", "600 to 650 °C": "no growth of TiN"}}, "one_simulated_cycle": {"about": "Cycle 12 of rev-vdW-DF2's simulation at 450 °C, on each nm². Only the largest amounts are given.", "doses": [{"dose": "TiBr4", "gases_given_off_less_taken_up": {"TiBr4(g)": -1.3, "TiBr3(g)": 0.79, "HBr(g)": 0.27}, "left_after_its_purge": {"TiNBr3*": 1.6, "TiBr4*": 0.66, "Br*": 0.21}, "change_in_solids": {}}, {"dose": "NH3", "gases_given_off_less_taken_up": {"HBr(g)": 1.7, "NH3(g)": -0.76, "H2(g)": 0.19, "N2(g)": 0.041, "NHNH(g)": 0.017}, "left_after_its_purge": {"TiNBr3*": 1.3, "TiNBr2*": 0.63, "Br*": 0.2, "Ti(NH)Br3*": 0.15}, "change_in_solids": {"TiN(s)": 0.15}}, {"dose": "H2", "gases_given_off_less_taken_up": {"HBr(g)": 0.83, "H2(g)": -0.68, "NH3(g)": 0.14}, "left_after_its_purge": {"TiNBr3*": 0.74, "TiNBr2*": 0.59, "Ti(NH)Br3*": 0.26, "Br*": 0.23, "TiBr4*": 0.15}, "change_in_solids": {"TiN(s)": 0.35}}]}, "simulated_window_up_to_400_°C": {"rev-vdW-DF2": "none", "r²SCAN+rVV10": "none", "optB88-vdW": "none", "RPBE": "none", "agreement": "No functional has one.", "rev-vdW-DF2, if every adsorbate crowds every other": "none", "rev-vdW-DF2, if the steps whose tops weren't found have no barrier": "none", "rev-vdW-DF2, if a metal atom can join or leave the film with one halogen, as at a kink": "325 to 400 °C"}}